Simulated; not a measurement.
{"formula": "Ca2Cu15Al2", "space_group": "R-3m", "property": "relaxed structure and formation energy", "method": {"name": "r²SCAN", "program": "dft", "known_error": "On alloys and other crystals with few anions or none in our tests, it missed measured formation enthalpies by 0.05 eV per atom and volumes by 1.5% on average. Its competing phases and elements may have used any of our builds. Put on one zero, their energies agreed within 0.13 meV per atom in nine of ten, but about one magnetic run in fifty ended in another state."}, "notes": ["A learned potential took the relaxation's first steps, and DFT finished it. No distortion of lower symmetry was looked for, except any that an order of spins or orbitals brings, so the crystal may be unstable against one.", "The hull is built from a list of measured and predicted phases of these elements, in the same method. Most of those were relaxed by a learned potential and then loosely by DFT, which in a few left the potential's cell as it was.", "In our tests the cohesive energies of 22 transition metals missed by 0.4 eV per atom on average, and a compound carries its elements' errors in proportion.", "The states at the Fermi level are averaged over about 0.1 eV.", "A label such as Cu1 counts that element's sites, in the structure's order.", "The formation energy is relative to fcc Ca, fcc Cu and fcc Al.", "Our list of phases has no other structure of this formula, so none was compared."], "structure": {"cell": {"a": 8.505, "c": 12.608}, "sites": [["Ca", "6c", 0, 0, 0.3499], ["Cu", "9d", 0.5, 0, 0.5], ["Cu", "18f", 0.2935, 0, 0], ["Cu", "18h", 0.1645, 0.8355, 0.1792], ["Al", "6c", 0, 0, 0.1024]], "relaxed_in": "r²SCAN", "before_relaxation": {"source": "a calculated one from the Alexandria database", "space_group": "R-3m", "cell": {"a": 8.62, "c": 12.716}, "sites": [["Ca", "6c", 0, 0, 0.3502], ["Cu", "9d", 0.5, 0, 0.5], ["Cu", "18f", 0.2959, 0, 0], ["Cu", "18h", 0.1651, 0.8349, 0.1789], ["Al", "6c", 0, 0, 0.104]]}}, "values": {"formation_energy_eV_per_atom": -0.114, "energy_above_hull_meV_per_atom": 41, "cohesive_energy_eV_per_atom": 3.79, "band_gap_eV": 0.0, "states_at_fermi_level_per_eV_per_atom": 0.38, "unenhanced_sommerfeld_coefficient_mJ_per_K2_per_mol_of_atoms": 0.88, "density_g_per_cm3": 6.86, "volume_Å3_per_atom": 13.86, "magnetic_order": "none", "dimensions_of_bonding": 3, "is_polar": false, "nearest_neighbours_Å": {"Cu–Cu": 2.44, "Al–Al": 2.58, "Ca–Cu": 3.03}, "neighbours": {"Ca": "18 Cu at 3.03 to 3.37 Å and 1 Al at 3.12 Å", "Cu1": "8 Cu (4 at 2.44 and 4 at 2.46 Å), 2 Al at 2.59 Å and 2 Ca at 3.37 Å [icosahedron]", "Cu2": "8 Cu at 2.46 to 2.62 Å, 2 Al at 2.81 Å and 2 Ca at 3.03 Å [distorted icosahedron]", "Cu3": "8 Cu at 2.44 to 2.62 Å, 1 Al at 2.61 Å and 3 Ca (1 at 3.03, 1 at 3.22 and 1 at 3.24 Å) [distorted icosahedron]", "Al": "1 Al at 2.58 Å, 12 Cu (3 at 2.59, 3 at 2.61 and 6 at 2.81 Å) and 1 Ca at 3.12 Å"}, "shortest_distances_of_other_pairs_Å": {"Ca–Ca": 3.79}, "lowest_mixture_of_other_formulas": [{"formula": "CaCu5", "space_group": "P6/mmm", "share_of_atoms": 0.598, "formation_energy_eV_per_atom": -0.115, "structure_is_from": "the Materials Project"}, {"formula": "Cu10Al3", "space_group": "P6_3/m", "share_of_atoms": 0.335, "formation_energy_eV_per_atom": -0.188, "structure_is_by_analogy": true}, {"formula": "CaCu6Al5", "space_group": "Fddd", "share_of_atoms": 0.067, "formation_energy_eV_per_atom": -0.342, "structure_is_by_analogy": true}], "energy_above_that_mixture_meV_per_atom": 41}, "notes_on_the_results": {"notes": ["The relaxed crystal is itself among the listed phases, one from Alexandria.", "No lower state came from starting with parallel spins."]}, "run_times": {"relaxation_and_ground_state": ["The learned potential PET-MAD, first guess at the structure, which DFT may not use (19 atoms): 12 s on 4 vCPUs (AMD EPYC).", "r²SCAN single point, 4 runs (19 atoms): from 27 s (112 k-points, light settings) to 51 s (112 k-points, spin-polarised, light settings) on 4 vCPUs (Intel Xeon), summing to 2.8 min.", "r²SCAN single point (19 atoms, 400 k-points): 27 s on 16 vCPUs (Intel Xeon).", "r²SCAN relaxation, 2 runs (19 atoms, 4 steps): 17 s (175 k-points) and 24 s (400 k-points) on 16 vCPUs (Intel Xeon).", "r²SCAN single point with band energies (19 atoms, 175 k-points, bands at 98 k-points): 24 s on 16 vCPUs (Intel Xeon).", "Together these used 36 vCPU-minutes."]}}